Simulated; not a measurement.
{"formula": "WRh2Pd4", "space_group": "C2/m", "property": "Bader charges", "method": {"name": "r²SCAN, with Bader's analysis of the density", "program": "our DFT code", "known_error": "In our tests on over 100 crystals, our DFT code's and VASP's mean charges of an element differed by 0.01 e in the median, and by about 0.3 e at most, in perchlorates, where our DFT code's match a calculation with all the electrons."}, "notes": ["Sites are numbered by element in the order of the structure's list, and are given only where an element's atoms differ by 0.05 e or more.", "A Bader charge is not an oxidation state: in a salt it's usually smaller, and in an alloy it also counts how the atoms share the space.", "Our own script averages the atoms' charges, and gives any maximum of the density on a bond between two like atoms of a non-metal or metalloid to those atoms.", "Electrons between the atoms, as in an electride, count as an atom's unless the density has a maximum there.", "The values leave out spin–orbit coupling."], "structure": {"cell": {"a": 8.615, "b": 3.848, "c": 6.221, "beta": 98.67}, "sites": [["W", "2a", 0, 0, 0], ["Rh", "4i", 0.2911, 0, 0.8692], ["Pd", "4i", 0.1448, 0, 0.4206], ["Pd", "4i", 0.4305, 0, 0.283]], "relaxed_in": "r²SCAN", "starting_structure": "a calculated one from the Alexandria database"}, "values": {"mean_charges_e": {"W": 1.18, "Rh": -0.23, "Pd": -0.18}, "charges_of_unlike_sites_e": {"Pd1": -0.15, "Pd2": -0.21}, "mean_basin_volumes_Å3": {"W": 13.3, "Rh": 14.7, "Pd": 14.8}}, "ground_state": {"method": "r²SCAN", "program": "our DFT code", "energy_above_hull_meV_per_atom": 62, "magnetic_order": "none"}, "run_times": {"this_property": ["Our DFT code, r²SCAN single point with Bader charges (7 atoms, 972 k-points): 15 s on 16 vCPUs (AMD EPYC)."]}}